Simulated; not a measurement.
{"formula": "Gd3GaO6", "space_group": "Cmc2_1", "property": "refractive index and optical absorption", "method": {"name": "r²SCAN by independent particles, moved to HSE06's gap, without excitons, local fields, phonons or spin–orbit coupling", "program": "dft", "known_error": "We have no test on magnets, and in our tests on 54 other crystals with direct gaps over 1.2 eV, it missed the refractive index measured below the gap by 3% on average."}, "notes": ["In a magnet one shift for all transitions is crude, and those within an ion's own shell, which colour many such crystals, are missing. r²SCAN misplaces the f levels of Gd, so the transitions from or to them are unreliable.", "The remaining notes are on the crystal's structure and ground state.", "The gap in r²SCAN is typically 20 to 30% too narrow, by our tests.", "r²SCAN can choose the wrong magnetic order, or give one to a crystal that really has none."], "caution": "The crystal's structure or ground state is in some doubt; see the notes after the results.", "structure": {"cell": {"a": 8.984, "b": 11.264, "c": 5.477}, "sites": [["Gd", "4a", 0, 0.1032, 0], ["Gd", "8b", 0.193, 0.3944, 0.0452], ["Ga", "4a", 0, 0.3074, 0.5777], ["O", "4a", 0, 0.2846, 0.2456], ["O", "4a", 0, 0.4594, 0.7142], ["O", "8b", 0.1563, 0.2375, 0.7508], ["O", "8b", 0.16, 0.0152, 0.2741]], "relaxed_in": "r²SCAN", "starting_structure": "a measured one from the Crystallography Open Database"}, "values": {"refractive_index_at_long_wavelengths": 1.96, "electronic_permittivity": 3.83, "refractive_index_at_589_nm": 1.99, "refractive_index_at_589_nm_by_polarisation": {"along a": 1.98, "along b": 1.98, "along c": 2.01}, "birefringence_at_long_wavelengths": 0.027, "birefringence_at_589_nm": 0.029, "abbe_number": 44, "onset_of_direct_absorption_at_1_per_μm_eV": 5.55, "onset_above_band_gap_eV": 0.26, "onset_of_direct_absorption_at_10_per_μm_eV": 6.13, "direct_absorption_at_589_nm_per_μm": 0, "efficiency_of_an_ideal_solar_cell_0.5_μm_thick_by_direct_absorption_percent": 0.0}, "ground_state": {"method": "r²SCAN", "program": "dft", "energy_above_hull_meV_per_atom": 0, "magnetic_order": "antiferromagnetic", "kind_of_order_is_decided_in_this_method": false}, "notes_on_the_results": {"notes": ["Every transition is moved up by 1.21 eV, which makes the least direct gap 5.44 eV, as in HSE06. The band gap in HSE06 is 5.28 eV, and without phonons nothing is absorbed between the two.", "The transition across r²SCAN's least direct gap, at Γ, is weak: its Kane energy 2|p|²/m is 0.50 eV, as a mean over polarisations (1.5 along a, 0.00 along b and 0.00 along c). The first transition at that point whose mean Kane energy is 1 eV or more lies 0.24 eV higher.", "Some polarisation reaches 1 per μm at 5.49 eV, and at 5.67 eV all of them do, a spread of 0.18 eV. By axis, it is first reached at 5.49 eV along a, 5.67 eV along b and 5.52 eV along c.", "Up to 12 eV, the mean ε₂, smoothed, has a peak of 5.5 at 10.9 eV.", "The onsets share the error of HSE06's gap. In our tests on crystals other than halides to which it gave 4 to 6 eV, HSE06 missed 14 measured band gaps by 0.4 eV on average, nearly always too narrow, and 28 edges of absorption by as much, either way.", "The remaining notes are on the crystal's structure and ground state.", "The magnetic order is undecided, since the lowest states are too close to rank with confidence."]}, "run_times": {"this_property": ["HSE06 single point with band energies (20 atoms, 36 k-points, bands at 2 k-points, spin-polarised): 5.6 min on 16 vCPUs (AMD EPYC).", "r²SCAN single point with independent-particle optics, 2 runs (20 atoms, 175 k-points, spin-polarised): 2.8 min (1 k-point for the optics, 107 empty bands) and 14 min (132 empty bands) on 16 vCPUs.", "Together these used 5.9 vCPU-hours."]}}